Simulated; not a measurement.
{"formula": "Na3In3SnS8", "space_group": "R-3m", "property": "electric field gradients and quadrupole couplings", "method": {"name": "r²SCAN", "program": "dft", "known_error": "In our tests on 74 crystals, 83 quadrupole couplings of various elements lay typically 10% from the measured ones, and within 25% four times in five, though small ones can be far off."}, "notes": ["The gradients are for atoms at rest. Vzz is the tensor's principal value of largest size. A coupling is the size of eQVzz/h, for the isotope's tabulated quadrupole moment Q (Stone, IAEA, INDC(NDS)-0833, 2021). A site's number counts its element's sites in the structure's order.", "Spin–orbit coupling is left out, which can move the gradients at and beside In and Sn. In our tests it moved some heavy elements' by next to nothing, and Bi's in Bi₂Se₃ by over half.", "The remaining notes are on the crystal's structure and ground state.", "The gap in r²SCAN is typically 20 to 30% too narrow, by our tests."], "values": {"sites": {"Na": {"Vzz_1e21_V_per_m2": -0.3, "asymmetry": 0.47, "isotope": "23Na", "quadrupole_coupling_size_MHz": 0.744, "highest_NQR_line_MHz": 0.386}, "In": {"Vzz_1e21_V_per_m2": 1.61, "asymmetry": 0.41, "Vzz_axis": "at 82° to its shortest bond (to S)", "isotope": "115In", "quadrupole_coupling_size_MHz": 30.1, "highest_NQR_line_MHz": 4.95}, "Sn": {"Vzz_1e21_V_per_m2": 1.11, "asymmetry": 0.0}, "S1": {"Vzz_1e21_V_per_m2": -1.69, "asymmetry": 0.0, "isotope": "33S", "quadrupole_coupling_size_MHz": 2.83, "highest_NQR_line_MHz": 1.42}, "S2": {"Vzz_1e21_V_per_m2": 4.68, "asymmetry": 0.58, "isotope": "33S", "quadrupole_coupling_size_MHz": 7.85, "highest_NQR_line_MHz": 4.14}}}, "structure": {"cell": {"a": 7.568, "c": 20.202}, "sites": [["Na", "9d", 0.5, 0, 0.5], ["In", "9e", 0.5, 0, 0], ["Sn", "3a", 0, 0, 0], ["S", "6c", 0, 0, 0.261], ["S", "18h", 0.1627, 0.8373, 0.0719]], "relaxed_in": "r²SCAN", "starting_structure": "a calculated one from the Alexandria database"}, "ground_state": {"method": "r²SCAN", "program": "dft", "energy_above_hull_meV_per_atom": 0, "magnetic_order": "none"}, "notes_on_the_results": {"notes": ["By Löwdin's projections, In's p orbital along the axis of Vzz holds 0.52 electrons, and the two across it 0.52 each on average. These counts move charge from anions to cations, so they compare only between sites with like neighbours, and to about 0.03 electron. In our tests an imbalance of under 0.2 electron followed the gradient poorly."]}, "run_times": {"this_property": ["r²SCAN single point with electric field gradients (15 atoms, 5×5×5 k-mesh): 8 s on 4 vCPUs (AMD EPYC).", "r²SCAN single point (15 atoms, 5×5×5 k-mesh): 11 s on 4 vCPUs (AMD EPYC).", "Together these used 76 vCPU-seconds."]}}